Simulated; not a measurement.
{"formula": "RaLa2PtO5", "space_group": "P4/mbm", "property": "band gap", "method": {"name": "HSE06, without phonons or spin–orbit coupling, but for the values that name the coupling", "program": "dft", "known_error": "We have no test on such crystals, and in our tests on nine compounds of Pd, Pt or Ir without moments, none an oxide, fluoride or chloride, HSE06 missed the measured gap by 0.3 eV on average, either way."}, "notes": ["If this gap lies between the filled and the empty d levels of Pt, excitations within that shell can absorb light far below it.", "The change that spin–orbit coupling makes to the gap is from HSE06 made self-consistent with it.", "The remaining notes are on the crystal's structure and ground state.", "Nearly all the compounds of Ra from which the hull is built are copies of like elements' compounds, so a missing competing phase is likelier than usual."], "values": {"band_gap_eV": 3.73, "gap_type": "indirect", "valence_top_at": "Z", "conduction_bottom_at": "M", "least_direct_gap_eV": 4.02, "least_direct_gap_at": "M", "band_gap_with_spin_orbit_eV": 3.57, "least_direct_gap_with_spin_orbit_eV": 3.77}, "structure": {"cell": {"a": 6.946, "c": 5.987}, "sites": [["Ra", "2a", 0, 0, 0], ["La", "4h", 0.1759, 0.6759, 0.5], ["Pt", "2d", 0, 0.5, 0], ["O", "2b", 0, 0, 0.5], ["O", "8k", 0.3611, 0.8611, 0.2492]], "relaxed_in": "r²SCAN", "starting_structure": "a guess, made by putting other elements into another crystal's structure, with its cell estimated from like compounds, by learned potentials and a fit to DFT's volumes"}, "ground_state": {"method": "r²SCAN", "program": "dft", "energy_above_hull_meV_per_atom": 0, "band_gap_eV": 2.78, "band_gap_with_spin_orbit_eV": 2.64, "magnetic_order": "none"}, "run_times": {"this_property": ["HSE06 single point with band energies, 2 runs (18 atoms): 19 s (3×3×3 k-mesh, bands at 2 k-points) and 24 s (36 k-points, bands at 6 k-points) on 32 vCPUs (Intel Xeon).", "HSE06+SOC single point with band energies (18 atoms, 3×3×3 k-mesh, bands at 2 k-points): 18 min on 16 vCPUs (Intel Xeon).", "Together these used 5.2 vCPU-hours."]}}